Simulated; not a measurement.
{"formula": "GaCrWO6", "space_group": "P4_2nm", "property": "relaxed structure and formation energy", "method": {"name": "r²SCAN+U (U = 1 eV on Cr and 3 eV on W)", "program": "dft", "known_error": "On oxides and halides with a U in our tests, it missed measured formation enthalpies by 0.03 eV per atom and volumes by 1% on average. Its competing phases and elements may have used any of our builds. Put on one zero, their energies agreed within 0.13 meV per atom in nine of ten, but about one magnetic run in fifty ended in another state."}, "notes": ["A learned potential took the relaxation's first steps, and DFT finished it. No distortion of lower symmetry was looked for, except any that an order of spins or orbitals brings, so the crystal may be unstable against one.", "The values with spin–orbit coupling rest on a further run, with no atom moved and the spins started along c. All the others leave it out.", "The hull is built from a list of measured and predicted phases of these elements, in the same method. Most of those were relaxed by a learned potential and then loosely by DFT, which in a few left the potential's cell as it was.", "The energies of the metals with a U, and of O₂, F₂ and Cl₂, each have a shift that is fitted to measured formation enthalpies.", "A label such as O1 counts that element's sites, in the structure's order.", "Our list of phases has no other structure of this formula, so none was compared.", "Its gap is called direct or indirect in the zone of the magnetic cell, which is twice as large as the crystal's primitive cell and folds its bands.", "The formation energy isn't corrected for spin–orbit coupling.", "In our tests on oxides, the gap in r²SCAN with a U missed measured ones by 0.5 eV on average, and was about as often too wide as too narrow.", "r²SCAN+U can choose the wrong magnetic order, or give one to a crystal that really has none."], "structure": {"cell": {"a": 4.581, "c": 8.903}, "sites": [["Ga", "2a", 0, 0, 0], ["Cr", "2a", 0, 0, 0.3296], ["W", "2a", 0, 0, 0.6637], ["O", "4c", 0.1945, 0.1945, 0.8259], ["O", "4c", 0.1959, 0.1959, 0.5044], ["O", "4c", 0.2007, 0.2007, 0.1639]], "relaxed_in": "r²SCAN+U (U = 1 eV on Cr and 3 eV on W)", "before_relaxation": {"source": "a calculated one from the Alexandria database", "space_group": "P4_2nm", "cell": {"a": 4.656, "c": 9.071}, "sites": [["Ga", "2a", 0, 0, 0], ["Cr", "2a", 0, 0, 0.3294], ["W", "2a", 0, 0, 0.6636], ["O", "4c", 0.1936, 0.1936, 0.8263], ["O", "4c", 0.1957, 0.1957, 0.5043], ["O", "4c", 0.2001, 0.2001, 0.1631]]}}, "values": {"formation_energy_eV_per_atom": -2.234, "energy_above_hull_meV_per_atom": 17, "band_gap_eV": 2.07, "gap_is_direct": true, "least_direct_gap_eV": 2.07, "density_g_per_cm3": 7.14, "volume_Å3_per_atom": 10.38, "magnetic_order": "antiferromagnetic", "kind_of_order_is_decided_in_this_method": true, "net_moment_μB_per_formula_unit": 0.0, "band_gap_with_spin_orbit_eV": 2.02, "dimensions_of_bonding": 3, "is_polar": true, "nearest_neighbours_Å": {"W–O": 1.9, "Ga–O": 1.95, "Cr–O": 1.97}, "neighbours": {"Ga": "6 O (2 at 1.95, 2 at 1.97 and 2 at 2.00 Å) [GaO₆ octahedron, angles 78 to 99°]", "Cr": "6 O (2 at 1.97, 2 at 1.98 and 2 at 2.01 Å) [CrO₆ octahedron, angles 78 to 99°]", "W": "6 O (2 at 1.90, 2 at 1.92 and 2 at 1.94 Å) [WO₆ octahedron, angles 82 to 97°]", "O1": "1 W at 1.92 Å, 1 Cr at 1.98 Å and 1 Ga at 2.00 Å", "O2": "1 W at 1.90 Å, 1 Ga at 1.97 Å and 1 Cr at 2.01 Å", "O3": "1 W at 1.94 Å, 1 Ga at 1.95 Å and 1 Cr at 1.97 Å"}, "shortest_distances_of_other_pairs_Å": {"Ga–Cr": 2.93, "Cr–W": 2.97, "Ga–W": 2.99}, "lowest_mixture_of_other_formulas": [{"formula": "Cr2WO6", "space_group": "P4_2/mnm", "share_of_atoms": 0.5, "formation_energy_eV_per_atom": -2.315, "structure_is_from": "the Materials Project"}, {"formula": "Ga2O3", "space_group": "C2/m", "share_of_atoms": 0.278, "formation_energy_eV_per_atom": -2.176, "structure_is_from": "the Materials Project"}, {"formula": "WO3", "space_group": "Pbcn", "share_of_atoms": 0.222, "formation_energy_eV_per_atom": -2.2, "structure_is_from": "the Materials Project"}], "energy_above_that_mixture_meV_per_atom": 17}, "notes_on_the_results": {"notes": ["Through its 6 O, Ga shares edges with 1 Cr and 1 W, and corners with 4 Cr and 4 W. Through its 6 O, Cr shares edges with 1 Ga and 1 W, and corners with 4 Ga and 4 W. Through its 6 O, W shares edges with 1 Ga and 1 Cr, and corners with 4 Ga and 4 Cr.", "The formation energy is relative to α-Ga, Cr's fitted energy, W's fitted energy and O₂'s fitted energy.", "Occupations of the d shells' natural orbitals, out of 1 for each spin, with U = 1 eV on Cr and 3 eV on W: Cr, majority 0.98 × 2, 0.97, 0.30, 0.29 and minority 0.24, 0.23, 0.09 × 2, 0.06; W, majority 0.40, 0.39, 0.35 × 2, 0.26 and minority 0.40 × 2, 0.36, 0.33, 0.26."]}, "run_times": {"relaxation_and_ground_state": ["The learned potential PET-OMat, first guess at the structure, which DFT may not use (18 atoms): 8 s on 4 vCPUs (Intel Xeon).", "r²SCAN+U single point, 8 runs: from 12 s (18 atoms, 75 k-points, light settings) to 44 s (18 atoms, 192 k-points, spin-polarised) on 4 vCPUs (AMD EPYC), summing to 3.4 min.", "r²SCAN+U single point, 6 runs (spin-polarised): from 15 s (18 atoms, 256 k-points) to 28 s (36 atoms, 128 k-points) on 16 vCPUs (AMD EPYC), summing to 2.0 min.", "r²SCAN+U relaxation (18 atoms, 75 k-points, spin-polarised, 6 steps): 16 s on 16 vCPUs (AMD EPYC).", "r²SCAN+U single point with band energies, 3 runs (36 atoms, spin-polarised): from 22 s (3×3×3 k-mesh, bands at 8 k-points) to 51 s (128 k-points, bands at 39 k-points) on 16 vCPUs (AMD EPYC), summing to 1.8 min.", "r²SCAN+U+SOC single point with band energies (36 atoms, 3×3×3 k-mesh, bands at 8 k-points): 2.7 min on 16 vCPUs (AMD EPYC).", "Together these used 2.0 vCPU-hours."]}}